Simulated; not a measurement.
{"formula": "Pb2GaSbS5", "space_group": "Cmc2_1", "property": "electric field gradients and quadrupole couplings", "method": {"name": "r²SCAN", "program": "dft", "known_error": "In our tests on 74 crystals, 83 quadrupole couplings of various elements lay typically 10% from the measured ones, and within 25% four times in five, though small ones can be far off."}, "notes": ["The gradients are for atoms at rest. Vzz is the tensor's principal value of largest size. A coupling is the size of eQVzz/h, for the isotope's tabulated quadrupole moment Q (Stone, IAEA, INDC(NDS)-0833, 2021). A site's number counts its element's sites in the structure's order.", "Spin–orbit coupling is left out, which can move the gradients at and beside Pb and Sb. In our tests it moved some heavy elements' by next to nothing, and Bi's in Bi₂Se₃ by over half.", "We haven't compared a gradient at Pb1 and Pb2 with measurement, so the known error doesn't cover it.", "The remaining notes are on the crystal's structure and ground state.", "Without spin–orbit coupling, the gap in r²SCAN of a compound of Pb, Bi or Po can be far wider than the real one, as it is in PbTe and Bi₂Te₃.", "With spin–orbit coupling a gap in r²SCAN is usually too narrow, so it needn't be nearer the real one than the gap without."], "caution": "Some of these results are doubtful; see the notes after them.", "values": {"sites": {"Pb1": {"Vzz_1e21_V_per_m2": -10.5, "asymmetry": 0.15}, "Pb2": {"Vzz_1e21_V_per_m2": 16.4, "asymmetry": 0.47}, "Ga": {"Vzz_1e21_V_per_m2": -3.55, "asymmetry": 0.13, "isotope": "69Ga", "quadrupole_coupling_size_MHz": 14.7, "highest_NQR_line_MHz": 7.36}, "Sb": {"Vzz_1e21_V_per_m2": -16.6, "asymmetry": 0.08, "Vzz_axis": "at 15° to its shortest bond (to S)", "isotope": "121Sb", "quadrupole_coupling_size_MHz": 218, "highest_NQR_line_MHz": 65.3}, "S1": {"Vzz_1e21_V_per_m2": 9.21, "asymmetry": 0.56, "isotope": "33S", "quadrupole_coupling_size_MHz": 15.5, "highest_NQR_line_MHz": 8.12}, "S2": {"Vzz_1e21_V_per_m2": -6.28, "asymmetry": 0.61, "isotope": "33S", "quadrupole_coupling_size_MHz": 10.5, "highest_NQR_line_MHz": 5.58}, "S3": {"Vzz_1e21_V_per_m2": -4.22, "asymmetry": 0.73, "isotope": "33S", "quadrupole_coupling_size_MHz": 7.09, "highest_NQR_line_MHz": 3.85}, "S4": {"Vzz_1e21_V_per_m2": 9.17, "asymmetry": 0.42, "isotope": "33S", "quadrupole_coupling_size_MHz": 15.4, "highest_NQR_line_MHz": 7.92}, "S5": {"Vzz_1e21_V_per_m2": 3.14, "asymmetry": 0.98, "isotope": "33S", "quadrupole_coupling_size_MHz": 5.27, "highest_NQR_line_MHz": 3.02}}}, "structure": {"cell": {"a": 3.924, "b": 17.78, "c": 12.545}, "sites": [["Pb", "4a", 0, 0.1274, 0], ["Pb", "4a", 0, 0.1135, 0.3492], ["Ga", "4a", 0, 0.452, 0.2739], ["Sb", "4a", 0, 0.2003, 0.6467], ["S", "4a", 0, 0.0098, 0.6853], ["S", "4a", 0, 0.2886, 0.0047], ["S", "4a", 0, 0.3272, 0.3144], ["S", "4a", 0, 0.3379, 0.6683], ["S", "4a", 0, 0.4863, 0.9309]], "relaxed_in": "r²SCAN", "starting_structure": "a calculated one from the Alexandria database"}, "ground_state": {"method": "r²SCAN", "program": "dft", "energy_above_hull_meV_per_atom": 25, "magnetic_order": "none"}, "notes_on_the_results": {"notes": ["Among the atoms of Sb, Vzz lies along 2 different directions.", "By Löwdin's projections, Sb's p orbital along the axis of Vzz holds 0.82 electrons, and the two across it 0.75 each on average. These counts move charge from anions to cations, so they compare only between sites with like neighbours, and to about 0.03 electron. In our tests an imbalance of under 0.2 electron followed the gradient poorly.", "Where the asymmetry is near 1, Vzz's sign and axis say little.", "The remaining notes are on the crystal's structure and ground state.", "The crystal's relaxation moved far from the starting structure."]}, "run_times": {"this_property": ["r²SCAN single point with electric field gradients (18 atoms, 120 k-points): 46 s on 4 vCPUs (Intel Xeon).", "r²SCAN single point (18 atoms, 120 k-points): 62 s on 4 vCPUs (Intel Xeon).", "Together these used 7.2 vCPU-minutes."]}}